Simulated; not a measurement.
{"subject": "A step of wet etching: the Ge–Ge bond of Ge(GeH₃)(OH)₂–GeH₃, attacked in water by F⁻, with 4 further water molecules", "context": "The cluster is a free molecule that stands for one site of germanium, with no lattice to hold it. The etchant is met in ammonium fluoride and buffered HF. Clusters and etchants are crossed systematically, so this needn't be a workable etch, and one step's rate isn't a film's etch rate.", "cluster_smiles": "[OH][Ge:1]([OH])([GeH3])[GeH3:2]", "etchant_smiles": "[F-:3]", "numbered_atoms": "1 is the centre, 2 leaves it, and 3 or an atom like it attacks. Protons on N, O, S and halogens are free to move, so the names are of the starting forms.", "total_charge": -1, "method": {"search": "A learned potential (OrbMol-v2), with a correction for the solvent that we fitted to DFT, searched at random for the complexes, intermediates and saddles, with protons passing directly or by way of the other molecules. It kept only paths on which the named etchant breaks the named bond, though a water may bind the centre too, and which leave the cluster's other bonds whole. So an attack by another of the molecules, on another bond or on a capping group may be faster. Most of that search ran on a quicker network that we taught to copy the potential, which then refined the lowest. All structures are closed shells, so no path by way of radicals, or of the solid's own electrons and holes, was searched.", "structures_and_vibrations": "B3LYP-D4 in PySCF, in a C-PCM continuum of water with SMD's radii (but at least 2 Å for metals), then converged the lowest candidates, followed each saddle downhill to both its ends by relaxations in short steps, and gave the vibrations, by differences of its forces. Its basis is def2-SVP on H to F, and def2-TZVP on heavier atoms without the main groups' f functions, with diffuse functions on N, chalcogens and halogens. Every structure, vibration and energy here is from DFT or beyond. ", "energies": "Final energies are single points by PySCF, in the def2-TZVPD basis with density fitting, in SMD's continuum of water at 25 °C, with SMD18's radii for Br and I and at least 2 Å for each metal. Elements past Kr have def2's scalar-relativistic core potentials, and there is no other relativity, no spin–orbit coupling and no counterpoise correction. The second continuum is C-PCM, with 1.2 times the van der Waals radii (1.32 Å for H, and at least 2.4 Å for metals) and no surface tensions. The values in a vacuum are on the same structures. There most ions with two or more negative charges don't bind their last electrons, which only the basis holds in. CCSD(T) is a composite estimate of its basis limit in a vacuum, with ωB97M-V's solvation energy added: Hartree–Fock in quadruple zeta, MP2's correlation extrapolated from triple and quadruple zeta (both by PySCF), and Psi4's DLPNO-CCSD(T) less its local MP2 in triple zeta, with its normal cut-offs, but for a tight one on pairs and looser ones on triples. The bases are jun-cc-pV(n+d)Z for H, B to F and Al to Cl, cc-pwCVnZ for the d block, and aug-cc-pwCVnZ less its highest diffuse shell for the heavier p block, with core potentials from Cu on. The d block's outer cores and the heavier p block's d shells are correlated, and other cores are frozen. On 14 small reactions of ours, the local approximation was 0.014 eV (0.6% of their mean size) from canonical CCSD(T) on average, and at most 0.04 eV (3%), and bound every complex a little too weakly.", "charges_and_bond_orders": "Charges, Wiberg's bond orders (both in intrinsic atomic orbitals) and frontier levels are ωB97M-V's in SMD. Atoms are numbered by their lines in that point's own structure, and angles are in degrees.", "free_energies": "A free energy adds to each method's energy the zero-point and thermal terms of a rigid rotor and harmonic oscillator, with Grimme's free-rotor entropy for soft modes, at 1 mol/L. Each state is the lowest arrangement that was found for it, with no symmetry number or entropy of conformers, so values are for one bond. Changes of conformer and of hydrogen bonds, the moves of protons away from an intermediate's centre or within the reactants' and products' complexes, and a metal's uptake of water are all taken to be fast.", "barriers_and_rates": "The barrier is the largest rise in free energy along the path, from the separate reactants, their complex, or any intermediate that is reached before that rise's top. B3LYP-D4, with estimated thermal terms, judges which minima off the path are so reached. But where such a minimum seemed deep enough to raise the barrier, and its way in lay within about 30 kJ/mol of that top, ωB97M-V at 25 °C settles it for all methods. Every method's barrier is along the path that is lowest by ωB97M-V, which needn't be its own lowest. Rates are Eyring's, with no tunnelling or recrossing. The continuum is that of pure water at 25 °C at every temperature, which is a rough stand-in for a hot or concentrated bath, and its own entropy is counted in the energy. Bringing molecules together costs a gas's entropy here, so a barrier from the separate reactants probably grows too fast with temperature, by roughly 15 kJ/mol in 100 K, and these rates give no reliable activation energy."}, "known_errors": "These calculations missed their check against measurements, in every method. On 31 measured rates of molecules in water, ωB97M-V's barriers are 13 kJ/mol (17%) off on average, which is over a hundredfold in rate. It orders 49 of 53 clearly different pairs of molecules' rates rightly, but its differences are about as far off as the measured ones are large. Against 19 etch rates of Si, Ge and their compounds, each taken as one site's barrier, it's 27 kJ/mol (30%) off, and orders only 16 of 21 clear pairs rightly, so it doesn't predict selectivities. Its 22 activation energies are 30 kJ/mol (51%) too low on average. No molecule tested an oxidation, fluoride's attack on Si, or any bond of Si or Ge but Si–O, and nothing tested HfO₂, ZrO₂, a low-k film or any III–V compound but AlN. For bonds of Ge, ωB97M-V rightly makes SiGe slower than Si in TMAH, but with a barrier 40 kJ/mol (46%) too high. That of Ge in H₂O₂ is 57 (83%) too high, which wrongly makes it slower than Si there, though it really etches far faster. In our own tests, three new searches in place of the one, with an earlier and less thorough way of following them up, moved 102 barriers by 4 kJ/mol (6%) on average, 13 of them by over 10, and by at most 26. Converging and vibrating the structures again in a triple-zeta basis on every atom moved 21 smaller cases' barriers by 1.2 kJ/mol (1.4%) on average, and by at most 4. The forces leave out the grid's response. Adding it, on a finer grid, moved 34 structures' free energies by 0.3 kJ/mol on average (0.4% of a typical barrier), and by at most 3.", "separate_reactants": {"about": "The zero of every level is the cluster alone at 1 mol/L, and the etchant together with its waters at 1 mol/L, each in the continuum. The etchant's waters are arranged as in a further search, for forms with fewer hydrogen bonds, whose softer vibrations lower the free energy. ", "cluster": {"centre": "Ge2", "centre's_charge": 0.92, "centre's_neighbours": [{"atoms": "Ge2–Ge5", "group": "GeH₃, which leaves", "length_ang": 2.448, "bond_order": 0.93, "charge": 0.25}, {"atoms": "Ge2–O1", "group": "OH", "length_ang": 1.833, "bond_order": 0.74, "charge": -0.89, "hydrogen_bonds_accepted": 0, "angle_from_the_leaving_atom": 109}, {"atoms": "Ge2–O3", "group": "OH", "length_ang": 1.833, "bond_order": 0.74, "charge": -0.89, "hydrogen_bonds_accepted": 0, "angle_from_the_leaving_atom": 109}, {"atoms": "Ge2–Ge4", "group": "GeH₃", "length_ang": 2.439, "bond_order": 0.95, "charge": 0.28, "angle_from_the_leaving_atom": 123}], "highest_filled_eV": -9.224, "lowest_empty_eV": 0.907}, "etchant_with_its_waters": {"molecules": "F⁻ + 4 H₂O", "highest_filled_eV": -11.175, "imaginary_modes_counted_as_real_per_cm": ["52i", "10i"]}}, "mechanism": "associative: the centre takes a new group, and the bond breaks afterwards", "lowest_path_found": [{"point": "the reactants' complex", "molecules": "Ge₃H₈O₂ + F⁻ + 4 H₂O", "free_energy_at_25_C_kJ_per_mol": {"ωB97M-V": 38.7, "PBE0-D3(BJ)": 33.7, "r²SCAN-D4": 27.9, "LC-ωPBE-D3(BJ)": 42.2, "ωB97M-V in C-PCM": 29.1}, "energy_without_thermal_terms_by_ωB97M-V_kJ_per_mol": -51.1, "centre": "Ge2", "centre's_charge": 0.9, "centre's_neighbours": [{"atoms": "Ge2–Ge5", "group": "GeH₃, which leaves", "length_ang": 2.448, "bond_order": 0.93, "charge": 0.26}, {"atoms": "Ge2–O1", "group": "OH", "length_ang": 1.826, "bond_order": 0.74, "charge": -0.87, "hydrogen_bonds_accepted": 1, "angle_from_the_leaving_atom": 109}, {"atoms": "Ge2–O3", "group": "OH", "length_ang": 1.832, "bond_order": 0.74, "charge": -0.86, "hydrogen_bonds_accepted": 1, "angle_from_the_leaving_atom": 109}, {"atoms": "Ge2–Ge4", "group": "GeH₃", "length_ang": 2.44, "bond_order": 0.95, "charge": 0.27, "angle_from_the_leaving_atom": 122}]}, {"point": "saddle 1", "what": "Between the two ends of its descents, Ge2–F6 forms.", "unstable_mode_per_cm": "60i", "that_mode_mostly_changes": ["Ge2–F6"], "free_energy_at_25_C_kJ_per_mol": {"ωB97M-V": 60.5, "PBE0-D3(BJ)": 61.4, "r²SCAN-D4": 55.3, "LC-ωPBE-D3(BJ)": 65.8, "ωB97M-V in C-PCM": 48.0}, "energy_without_thermal_terms_by_ωB97M-V_kJ_per_mol": -28.5, "centre": "Ge2", "centre's_charge": 0.92, "centre's_neighbours": [{"atoms": "Ge2–Ge5", "group": "GeH₃, which leaves", "length_ang": 2.443, "bond_order": 0.93, "charge": 0.24}, {"atoms": "Ge2–O1", "group": "OH", "length_ang": 1.857, "bond_order": 0.69, "charge": -0.85, "hydrogen_bonds_accepted": 1, "angle_from_the_leaving_atom": 100}, {"atoms": "Ge2–O3", "group": "OH", "length_ang": 1.837, "bond_order": 0.7, "charge": -0.86, "hydrogen_bonds_accepted": 1, "angle_from_the_leaving_atom": 114}, {"atoms": "Ge2–Ge4", "group": "GeH₃", "length_ang": 2.441, "bond_order": 0.93, "charge": 0.27, "angle_from_the_leaving_atom": 122}, {"atoms": "Ge2–F6", "group": "F", "length_ang": 2.637, "bond_order": 0.1, "charge": -0.74, "hydrogen_bonds_accepted": 2, "angle_from_the_leaving_atom": 85}]}, {"point": "intermediate 1", "what": "an adduct", "molecules": "Ge₃H₈O₂F⁻ + 4 H₂O", "free_energy_at_25_C_kJ_per_mol": {"ωB97M-V": 51.5, "PBE0-D3(BJ)": 54.7, "r²SCAN-D4": 46.0, "LC-ωPBE-D3(BJ)": 59.6, "ωB97M-V in C-PCM": 35.2}, "energy_without_thermal_terms_by_ωB97M-V_kJ_per_mol": -35.6, "centre": "Ge2", "centre's_charge": 0.95, "centre's_neighbours": [{"atoms": "Ge2–Ge5", "group": "GeH₃, which leaves", "length_ang": 2.442, "bond_order": 0.93, "charge": 0.23}, {"atoms": "Ge2–O1", "group": "OH", "length_ang": 1.914, "bond_order": 0.59, "charge": -0.88, "hydrogen_bonds_accepted": 1, "angle_from_the_leaving_atom": 95}, {"atoms": "Ge2–O3", "group": "OH", "length_ang": 1.849, "bond_order": 0.68, "charge": -0.85, "hydrogen_bonds_accepted": 1, "angle_from_the_leaving_atom": 118}, {"atoms": "Ge2–Ge4", "group": "GeH₃", "length_ang": 2.439, "bond_order": 0.93, "charge": 0.25, "angle_from_the_leaving_atom": 125}, {"atoms": "Ge2–F6", "group": "F", "length_ang": 2.178, "bond_order": 0.25, "charge": -0.69, "hydrogen_bonds_accepted": 1, "angle_from_the_leaving_atom": 86}]}, {"point": "saddle 2", "what": "Between the two ends of its descents, Ge2–Ge5 breaks.", "unstable_mode_per_cm": "54i", "that_mode_mostly_changes": ["Ge2–Ge5"], "free_energy_at_25_C_kJ_per_mol": {"ωB97M-V": 119.1, "PBE0-D3(BJ)": 120.0, "r²SCAN-D4": 112.8, "LC-ωPBE-D3(BJ)": 144.1, "ωB97M-V in C-PCM": 99.9}, "energy_without_thermal_terms_by_ωB97M-V_kJ_per_mol": 31.3, "centre": "Ge2", "centre's_charge": 1.35, "centre's_neighbours": [{"atoms": "Ge2–Ge5", "group": "GeH₃, which leaves", "length_ang": 3.556, "bond_order": 0.11, "charge": -0.38}, {"atoms": "Ge2–O1", "group": "OH", "length_ang": 1.793, "bond_order": 0.77, "charge": -0.85, "hydrogen_bonds_accepted": 1, "angle_from_the_leaving_atom": 92}, {"atoms": "Ge2–O3", "group": "OH", "length_ang": 1.813, "bond_order": 0.73, "charge": -0.84, "hydrogen_bonds_accepted": 1, "angle_from_the_leaving_atom": 71}, {"atoms": "Ge2–Ge4", "group": "GeH₃", "length_ang": 2.435, "bond_order": 0.91, "charge": 0.29, "angle_from_the_leaving_atom": 77}, {"atoms": "Ge2–F6", "group": "F", "length_ang": 1.804, "bond_order": 0.58, "charge": -0.61, "hydrogen_bonds_accepted": 0, "angle_from_the_leaving_atom": 166}]}, {"point": "intermediate 2", "what": "an intermediate with the bond broken and a new group on the centre", "molecules": "Ge₂H₅O₂F + GeH₃⁻ + 4 H₂O", "free_energy_at_25_C_kJ_per_mol": {"ωB97M-V": 111.2, "PBE0-D3(BJ)": 111.1, "r²SCAN-D4": 103.7, "LC-ωPBE-D3(BJ)": 134.7, "ωB97M-V in C-PCM": 96.5}, "energy_without_thermal_terms_by_ωB97M-V_kJ_per_mol": 28.1, "centre": "Ge2", "centre's_charge": 1.38, "centre's_neighbours": [{"atoms": "Ge2–Ge5", "group": "GeH₃, which leaves", "length_ang": 4.127, "bond_order": 0, "charge": -0.38}, {"atoms": "Ge2–O1", "group": "OH", "length_ang": 1.791, "bond_order": 0.78, "charge": -0.86, "hydrogen_bonds_accepted": 1, "angle_from_the_leaving_atom": 99}, {"atoms": "Ge2–O3", "group": "OH", "length_ang": 1.798, "bond_order": 0.76, "charge": -0.85, "hydrogen_bonds_accepted": 1, "angle_from_the_leaving_atom": 52}, {"atoms": "Ge2–Ge4", "group": "GeH₃", "length_ang": 2.436, "bond_order": 0.92, "charge": 0.3, "angle_from_the_leaving_atom": 78}, {"atoms": "Ge2–F6", "group": "F", "length_ang": 1.794, "bond_order": 0.6, "charge": -0.59, "hydrogen_bonds_accepted": 0, "angle_from_the_leaving_atom": 148}]}, {"point": "saddle 3", "what": "Between the two ends of its descents, H12 moves from O3 to Ge5.", "unstable_mode_per_cm": "1409i", "that_mode_mostly_changes": ["O3–H12", "Ge5–H12"], "free_energy_at_25_C_kJ_per_mol": {"ωB97M-V": 127.7, "PBE0-D3(BJ)": 122.8, "r²SCAN-D4": 104.9, "LC-ωPBE-D3(BJ)": 142.1, "ωB97M-V in C-PCM": 107.6}, "energy_without_thermal_terms_by_ωB97M-V_kJ_per_mol": 60.4, "centre": "Ge2", "centre's_charge": 1.35, "centre's_neighbours": [{"atoms": "Ge2–Ge5", "group": "GeH₃, which leaves", "length_ang": 4.13, "bond_order": 0, "charge": -0.1}, {"atoms": "Ge2–O1", "group": "OH", "length_ang": 1.791, "bond_order": 0.81, "charge": -0.9, "hydrogen_bonds_accepted": 0, "angle_from_the_leaving_atom": 137}, {"atoms": "Ge2–O3", "group": "OH", "length_ang": 1.763, "bond_order": 0.86, "charge": -0.89, "hydrogen_bonds_accepted": 2, "angle_from_the_leaving_atom": 43}, {"atoms": "Ge2–Ge4", "group": "GeH₃", "length_ang": 2.433, "bond_order": 0.92, "charge": 0.28, "angle_from_the_leaving_atom": 75}, {"atoms": "Ge2–F6", "group": "F", "length_ang": 1.828, "bond_order": 0.54, "charge": -0.6, "hydrogen_bonds_accepted": 1, "angle_from_the_leaving_atom": 117}], "other_changing_bonds": [{"atoms": "O3–H12", "length_ang": 1.278, "bond_order": 0.35}, {"atoms": "Ge5–H12", "length_ang": 1.82, "bond_order": 0.58}]}, {"point": "the products' complex", "molecules": "Ge₂H₄O₂F⁻ + GeH₄ + 4 H₂O", "free_energy_at_25_C_kJ_per_mol": {"ωB97M-V": 56.7, "PBE0-D3(BJ)": 66.4, "r²SCAN-D4": 47.4, "LC-ωPBE-D3(BJ)": 66.1, "ωB97M-V in C-PCM": 45.9}, "energy_without_thermal_terms_by_ωB97M-V_kJ_per_mol": -20.8, "centre": "Ge2", "centre's_charge": 1.33, "centre's_neighbours": [{"atoms": "Ge2–Ge5", "group": "GeH₄, which leaves", "length_ang": 4.078, "bond_order": 0, "charge": 0.38}, {"atoms": "Ge2–O1", "group": "OH", "length_ang": 1.806, "bond_order": 0.76, "charge": -0.91, "hydrogen_bonds_accepted": 0}, {"atoms": "Ge2–O3", "group": "O", "length_ang": 1.728, "bond_order": 1.01, "charge": -1.02, "hydrogen_bonds_accepted": 2}, {"atoms": "Ge2–Ge4", "group": "GeH₃", "length_ang": 2.438, "bond_order": 0.91, "charge": 0.26}, {"atoms": "Ge2–F6", "group": "F", "length_ang": 1.846, "bond_order": 0.52, "charge": -0.61, "hydrogen_bonds_accepted": 1}]}], "barrier": {"at_25_C_kJ_per_mol": {"ωB97M-V": 127.7, "PBE0-D3(BJ)": 122.8, "r²SCAN-D4": 112.8, "LC-ωPBE-D3(BJ)": 144.1, "ωB97M-V in C-PCM": 107.6}, "range_over_the_methods_kJ_per_mol": 36.5, "that_range_as_percent_of_ωB97M-V's_barrier": 29, "by_ωB97M-V_it_runs": "from the separate reactants to saddle 3", "its_parts_by_ωB97M-V_kJ_per_mol": {"energy_in_a_vacuum": -56.1, "the_continuum": 116.5, "zero_point_energy": 0.1, "thermal_enthalpy": -7.2, "minus_T_times_entropy": 74.3}, "the_same_rise_by_the_structures'_B3LYP-D4_kJ_per_mol": 131.1}, "rates": [{"celsius": 25, "barrier_by_ωB97M-V_kJ_per_mol": 127.7, "log10_of_the_rate_per_second_with_1_mol_per_L_of_etchant": {"ωB97M-V": -9.6, "PBE0-D3(BJ)": -8.7, "r²SCAN-D4": -7.0, "LC-ωPBE-D3(BJ)": -12.5, "ωB97M-V in C-PCM": -6.1}, "log10_of_the_dilute_rate_constant_from_the_separate_reactants_by_ωB97M-V_L_per_mol_s": -9.6}, {"celsius": 80, "barrier_by_ωB97M-V_kJ_per_mol": 140.7, "log10_of_the_rate_per_second_with_1_mol_per_L_of_etchant": {"ωB97M-V": -7.9, "PBE0-D3(BJ)": -7.2, "r²SCAN-D4": -5.9, "LC-ωPBE-D3(BJ)": -10.5, "ωB97M-V in C-PCM": -5.0}}], "another_path": {"mechanism": "direct: no adduct of the new group was found to lie on the path", "points": ["the reactants' complex", {"point": "saddle 4", "what": "Between the two ends of its descents, Ge2–F6 forms and Ge2–Ge5 breaks.", "unstable_mode_per_cm": "38i", "that_mode_mostly_changes": ["Ge2–Ge5"], "free_energy_at_25_C_kJ_per_mol": {"ωB97M-V": 119.6, "PBE0-D3(BJ)": 122.6, "r²SCAN-D4": 115.6, "LC-ωPBE-D3(BJ)": 145.4, "ωB97M-V in C-PCM": 101.5}, "energy_without_thermal_terms_by_ωB97M-V_kJ_per_mol": 40.8, "centre": "Ge2", "centre's_charge": 1.34, "centre's_neighbours": [{"atoms": "Ge2–Ge5", "group": "GeH₃, which leaves", "length_ang": 3.588, "bond_order": 0.09, "charge": -0.38}, {"atoms": "Ge2–O1", "group": "OH", "length_ang": 1.778, "bond_order": 0.82, "charge": -0.89, "hydrogen_bonds_accepted": 0, "angle_from_the_leaving_atom": 85}, {"atoms": "Ge2–O3", "group": "OH", "length_ang": 1.808, "bond_order": 0.74, "charge": -0.84, "hydrogen_bonds_accepted": 1, "angle_from_the_leaving_atom": 70}, {"atoms": "Ge2–Ge4", "group": "GeH₃", "length_ang": 2.435, "bond_order": 0.92, "charge": 0.3, "angle_from_the_leaving_atom": 81}, {"atoms": "Ge2–F6", "group": "F", "length_ang": 1.826, "bond_order": 0.55, "charge": -0.58, "hydrogen_bonds_accepted": 1, "angle_from_the_leaving_atom": 165}]}, "intermediate 2", "saddle 3", "the products' complex"], "barrier_at_25_C_kJ_per_mol": {"ωB97M-V": 127.7, "PBE0-D3(BJ)": 122.8, "r²SCAN-D4": 115.6, "LC-ωPBE-D3(BJ)": 145.4, "ωB97M-V in C-PCM": 107.6}}, "net_reaction": {"about": "That bond's reaction with the neutral reagent, between separate molecules in the continuum with no explicit water, each at 1 mol/L but for water, which is pure. Against eight measured equilibria, ωB97M-V's net reactions are 28 kJ/mol (109%) too favourable for the four in which HF replaces a borate's OH, and 6 (47%) off on average for the rest. Against the NBS tables (Wagman et al., J. Phys. Chem. Ref. Data 11, Suppl. 2, 1982), ωB97M-V in SMD hydrates a lone HF 14 kJ/mol (43%) too weakly, and a water 4 kJ/mol (16%) too strongly, which by itself makes the side with HF too high.", "smiles": "F + [OH][Ge]([OH])([GeH3])[GeH3] >> [GeH4] + [OH][Ge]([OH])([F])[GeH3]", "free_energy_at_25_C_kJ_per_mol": {"ωB97M-V": -57.6, "PBE0-D3(BJ)": -43.6, "r²SCAN-D4": -58.6, "LC-ωPBE-D3(BJ)": -52.6, "CCSD(T)": -48.6, "ωB97M-V in C-PCM": -55.9}, "energy_without_thermal_terms_by_ωB97M-V_kJ_per_mol": -48.8}, "other_saddles_or_held_points": {"about": "These are the structures' own B3LYP-D4 energies, with no thermal terms, above the reactants' complex. None is on the paths above.", "list": [{"between": ["the reactants' complex", "an adduct"], "is_a_saddle": true, "energy_kJ_per_mol": 87.3, "changing_bonds_ang": ["Ge–O 2.14", "F–H 1.19", "O–H 1.26", "O–H 1.16", "O–H 1.17"]}]}, "starts_in_the_search": 8962, "series": ["Ge–GeH₃, with OH or GeH₃ on the centre, in which what changes is the number of GeH₃ groups on the centre", "Ge(GeH₃)–GeH₃, with H or OH on the centre, in which what changes is the number of OH groups on the centre", "Ge(GeH₃)–GeH₃, with OH or F on the centre, in which what changes is the number of F groups on the centre", "M(OH)₂ with two M′H₃ groups, one of which leaves, in which what changes is the elements M and M′", "Ge(GeH₃)(OH)₂–GeH₃ with each etchant"], "structures_ang": {"the separate cluster": ["O -1.349 -1.132 1.211", "Ge -0.415 0.057 0.174", "O -1.645 1.314 -0.341", "Ge 1.050 1.229 1.732", "Ge 0.430 -1.097 -1.813", "H -1.805 -1.797 0.670", "H -2.152 1.022 -1.116", "H 0.211 1.858 2.860", "H 2.054 0.228 2.332", "H 1.812 2.332 0.977", "H 1.154 -0.086 -2.721", "H 1.410 -2.206 -1.389", "H -0.755 -1.722 -2.577"], "the reactants' complex": ["O 0.614 -0.396 1.207", "Ge -1.071 0.077 0.685", "O -0.919 0.527 -1.084", "Ge -2.371 -1.986 0.735", "Ge -1.761 2.060 1.946", "F 2.278 1.426 0.468", "O 0.740 -1.341 -2.302", "O 3.102 0.147 -1.709", "O 1.284 -2.752 0.063", "O 0.649 2.783 -0.999", "H 1.064 -1.912 0.549", "H -0.412 1.375 -1.162", "H -1.934 -2.830 1.947", "H -3.871 -1.661 0.855", "H -2.122 -2.779 -0.561", "H -0.594 3.061 2.033", "H -2.174 1.640 3.370", "H -2.961 2.730 1.250", "H 0.901 -1.954 -1.550", "H 2.825 0.620 -0.884", "H 0.110 -0.679 -1.929", "H 2.303 -0.359 -1.975", "H 1.323 2.307 -0.428", "H 0.608 -3.387 0.346", "H 1.108 2.968 -1.831", "H 1.281 0.318 0.963"], "saddle 1": ["O 1.349 -1.510 -1.558", "Ge -0.247 -1.100 -0.701", "O -0.577 0.510 -1.522", "Ge -1.924 -2.744 -1.367", "Ge 0.536 -0.911 1.605", "F -2.441 0.043 0.212", "O 1.432 2.271 -0.922", "O -1.947 1.757 2.014", "O 0.176 3.433 1.293", "O 3.305 0.179 -0.668", "H 1.243 -1.616 -2.517", "H -1.422 0.762 -1.086", "H -2.959 -2.079 -2.294", "H -2.639 -3.295 -0.120", "H -1.262 -3.919 -2.118", "H -0.594 -1.276 2.584", "H 1.033 0.513 1.902", "H 1.705 -1.899 1.807", "H 2.162 1.632 -0.759", "H 0.679 1.685 -1.183", "H -2.146 1.058 1.310", "H -1.655 1.252 2.787", "H 0.653 3.004 0.547", "H -0.557 2.814 1.518", "H 2.648 -0.475 -1.017", "H 3.450 -0.088 0.252"], "intermediate 1": ["O 1.216 -1.455 -1.465", "Ge -0.428 -1.005 -0.595", "O -0.569 0.573 -1.548", "Ge -1.913 -2.767 -1.391", "Ge 0.548 -0.906 1.642", "F -2.245 -0.219 0.314", "O 1.497 2.256 -0.916", "O -1.991 1.801 1.917", "O 0.197 3.437 1.256", "O 3.264 0.094 -0.667", "H 1.115 -1.519 -2.427", "H -1.401 0.990 -1.270", "H -3.066 -2.153 -2.211", "H -2.522 -3.525 -0.193", "H -1.169 -3.788 -2.282", "H -0.484 -1.345 2.700", "H 1.020 0.520 1.981", "H 1.766 -1.851 1.731", "H 2.206 1.597 -0.745", "H 0.734 1.691 -1.195", "H -2.093 1.012 1.313", "H -1.806 1.423 2.789", "H 0.695 2.999 0.529", "H -0.550 2.829 1.458", "H 2.536 -0.516 -0.973", "H 3.443 -0.173 0.247"], "saddle 2": ["O 0.630 -1.338 -0.814", "Ge -0.910 -0.601 -1.361", "O -1.963 -0.201 0.059", "Ge -0.919 0.783 -3.365", "Ge 0.015 2.593 -0.101", "F -1.727 -2.160 -1.756", "O -1.031 -1.416 2.407", "O 0.961 0.445 2.802", "O 0.458 -3.341 1.041", "O 2.463 0.111 0.521", "H -0.069 -4.072 0.685", "H -1.755 0.736 0.267", "H -2.057 1.797 -3.198", "H 0.449 1.468 -3.443", "H -1.158 -0.132 -4.580", "H -0.237 4.121 -0.498", "H 0.228 2.895 1.464", "H 1.583 2.628 -0.441", "H -1.443 -1.010 1.611", "H 0.574 1.293 2.517", "H -0.535 -2.182 2.036", "H 0.228 -0.214 2.695", "H 1.986 0.206 1.385", "H 1.283 -0.727 -0.370", "H 2.420 1.005 0.137", "H 0.524 -2.688 0.301"], "intermediate 2": ["O 0.281 -2.017 -0.080", "Ge -1.336 -1.403 -0.547", "O -1.784 -0.016 0.506", "Ge -1.567 -1.137 -2.957", "Ge -0.414 2.587 -1.060", "F -2.448 -2.630 0.141", "O 1.892 1.594 1.668", "O -0.257 0.265 2.826", "O 2.182 -0.033 -0.555", "O 0.546 -2.310 2.594", "H 1.732 0.590 -1.157", "H -1.526 0.838 0.047", "H -2.833 -0.307 -3.195", "H -0.307 -0.406 -3.432", "H -1.679 -2.540 -3.568", "H -0.718 3.798 -2.059", "H 0.505 3.461 -0.072", "H 0.837 2.042 -1.912", "H 1.492 2.375 1.247", "H 0.511 0.775 2.469", "H 2.057 0.984 0.907", "H -0.859 0.183 2.051", "H 0.306 -1.366 2.797", "H 1.528 -0.757 -0.417", "H 1.474 -2.401 2.857", "H 0.385 -2.168 0.901"], "saddle 3": ["O 0.144 -2.379 1.003", "Ge 0.894 -0.773 0.748", "O -0.006 0.158 -0.449", "Ge 3.316 -0.870 0.537", "Ge 1.806 1.664 -2.460", "F 0.506 0.064 2.326", "O -1.935 1.885 0.308", "O -2.324 0.274 2.522", "O -2.589 -2.053 0.986", "O -2.147 -1.050 -1.569", "H -0.848 -2.323 1.010", "H 0.741 0.778 -1.279", "H 3.638 -1.365 -0.879", "H 3.861 -1.834 1.601", "H 3.847 0.553 0.756", "H 1.150 2.713 -3.434", "H 2.618 0.797 -3.492", "H 2.969 2.536 -1.857", "H -1.181 1.297 0.031", "H -1.523 2.730 0.543", "H -2.308 0.922 1.777", "H -1.376 0.152 2.712", "H -2.587 -1.701 0.065", "H -2.592 -1.249 1.556", "H -2.735 -0.333 -1.852", "H -1.338 -0.592 -1.211"], "the products' complex": ["O 0.064 -1.512 1.322", "Ge 0.877 0.035 0.863", "O 0.051 0.891 -0.390", "Ge 3.286 -0.327 0.778", "Ge 1.438 -1.456 -2.892", "F 0.582 1.020 2.395", "O -1.707 2.760 0.154", "O -2.222 1.399 2.492", "O -2.682 -1.040 1.177", "O -2.048 -0.300 -1.424", "H -0.921 -1.418 1.296", "H 0.920 -2.186 -1.643", "H 3.924 0.808 -0.040", "H 3.561 -1.683 0.111", "H 3.839 -0.320 2.213", "H 2.447 -0.373 -2.477", "H 0.259 -0.806 -3.638", "H 2.131 -2.468 -3.825", "H -0.985 2.081 -0.049", "H -1.237 3.592 0.315", "H -2.152 1.973 1.689", "H -1.284 1.233 2.707", "H -2.585 -0.802 0.224", "H -2.613 -0.180 1.655", "H -1.737 -1.053 -1.949", "H -1.206 0.129 -1.065"], "saddle 4": ["O 1.361 -0.697 -0.685", "Ge -0.224 -0.429 -1.445", "O -1.496 -0.059 -0.214", "Ge -0.189 0.724 -3.591", "Ge 0.134 2.940 -0.262", "F -0.781 -2.139 -1.757", "O -1.336 -1.779 1.972", "O 1.316 -0.986 1.989", "O 1.374 1.588 3.047", "O -0.976 -3.992 0.291", "H 2.275 1.880 3.255", "H -1.360 0.895 -0.002", "H -1.494 1.524 -3.675", "H 1.040 1.638 -3.588", "H -0.105 -0.336 -4.701", "H -0.309 4.411 -0.704", "H 0.448 3.376 1.257", "H 1.651 3.103 -0.740", "H -1.490 -1.127 1.250", "H 1.339 -0.079 2.373", "H -1.261 -2.633 1.489", "H 0.385 -1.293 2.108", "H -1.761 -4.542 0.145", "H 1.328 -0.803 0.309", "H -0.925 -3.414 -0.498", "H 1.057 2.229 2.377"]}, "run_times": ["search by a learned potential (OrbMol-v2) plus a model of solvation (26 atoms): 738 s on 32 vCPUs (AMD EPYC).", "convergence of saddles, with the descents to their ends, by B3LYP-D4 in C-PCM water, in PySCF, 6 runs (26 atoms): 99 to 1,170 s each on 8 vCPUs (AMD EPYC).", "relaxation of the lowest candidates by B3LYP-D4 in C-PCM water, in PySCF, 4 runs (26 atoms): 477 to 824 s each on 8 vCPUs (AMD EPYC, Intel Xeon).", "vibrations by B3LYP-D4 in C-PCM water, in PySCF, 8 runs (26 atoms): 539 to 939 s each on 32 vCPUs (AMD EPYC, Intel Xeon).", "search by a learned potential (OrbMol-v2) plus a model of solvation, 2 runs (13 atoms): 85 to 417 s each on 16 vCPUs (AMD EPYC, Intel Xeon).", "relaxation of the lowest candidates by B3LYP-D4 in C-PCM water, in PySCF, 5 runs (2 to 13 atoms): 12 to 264 s each on 4 vCPUs (AMD EPYC).", "vibrations by B3LYP-D4 in C-PCM water, in PySCF (13 atoms): 180 s on 16 vCPUs (Intel Xeon).", "vibrations by B3LYP-D4 in C-PCM water, in PySCF, 4 runs (2 to 13 atoms): 7 to 180 s each on 4 vCPUs (AMD EPYC).", "search by a learned potential (OrbMol-v2) plus a model of solvation, 3 runs (2 to 10 atoms): 11 to 206 s each on 4 vCPUs (AMD EPYC).", "def2-TZVPD single points in PySCF, in four functionals in SMD water, and in ωB97M-V also in C-PCM and a vacuum, 8 runs (26 atoms): 514 to 720 s each on 8 vCPUs (AMD EPYC, Intel Xeon).", "def2-TZVPD single points in PySCF, in four functionals in SMD water, and in ωB97M-V also in C-PCM and a vacuum, 5 runs (2 to 13 atoms): 11 to 161 s each on 4 vCPUs (AMD EPYC)."]}